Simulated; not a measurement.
{"series": "Guests put into the same voids of amorphous Ir₄₅Ta₅₅, in which only the guest changes", "guest": "Au", "host": "amorphous Ir₄₅Ta₅₅", "what": "One extra Au atom, put in turn into each cell's roomiest void and the roomiest that lies 4.5 Å or more from that, and the lowest way that was found out of the place in which it comes to rest. That can be the site of a host atom, which it has pushed away. These are single hops, often uphill or with neighbours moving too, and not a path across the film.", "method": "Plane-wave PAW DFT in our DFT code, in neutral cells at the host's own lattice, with a Gaussian smearing of 0.1 eV and no vibrational terms. r²SCAN relaxed the atoms to about 0.025 eV/Å, and ran climbing-image elastic bands to 0.06, at the one k-point (¼, ¼, ¼) and without the program's default test that a top has only one unstable direction. Its energies are single points with a search for lower electronic states, on a shifted 2×2×2 mesh, with a smooth cutoff centred on 570 eV, and are extrapolated to no smearing. PBEsol and RPBE have the same structures, scaled to the host's volume in that functional, with no relaxation or search of their own, so a very low barrier can come out negative. They start from r²SCAN's state, or for a foreign guest from V to Ni afresh, with a moment on it.", "search": "The learned potential PET-MAD-S 1.6 let the guest fall, up to six times, to any lower state that it found within 2 Å or behind a barrier under 0.3 eV. It then pulled it in up to 16 directions until it rested in a well 2 Å or more away, and relaxed up to six of those paths. r²SCAN ran up to four of the lowest. From r²SCAN's start, another learned potential then made bands to up to 32 points around the guest, and r²SCAN ran up to three of the lowest. Where r²SCAN met a lower start, both searches proposed again from there, for up to six rounds in all. r²SCAN's lowest band from the last start that moves the guest 1.8 Å or more is given, with any that ends in a well preferred. In 2 of the voids a like guest's result pointed to a much lower path or site, so its path, or its whole structure with this guest in its place, was tried too, with more rounds from any lower start. ", "definitions": "The solution energy is the cell's with the guest, less the host's and that of an atom of the guest's element. Where the host relaxed to a lower state once the guest was taken out, that state is the reference (host_settled_by_eV). The barrier is the path's top over its start, and the top over the element is the sum of those two. Any settling of the glass along the path counts in its top and end. An element's reference is its crystal, relaxed in each functional: face-centred cubic Au. A rate is (kT/h) exp(−barrier/kT), with that prefactor assumed, for a guest that is already at the start. It ignores the hop back, and so is no rate of diffusion. Neighbours lie within 0.45 Å of the sum of the two covalent radii. Charges and volumes are Bader's, and are null where the program warned of unstable basins at or beside the guest, and for Be, whose charges proved erratic. Moments are Hirshfeld's, and in a host that is otherwise no magnet a small one on the cell alone may be an artefact. atoms_near lists those within 3.6 Å of the guest, by their x, y and z from it in Å. band is at the one k-point, and gives each image's distance of the guest from its start in Å, and its energy in eV. Of the other bands, an unfinished one was usually stopped as too high, so its top is no saddle, and one to no well ends under 0.05 eV below its top. band's_warnings are the program's own codes. estimated_change_at_a_relaxed_volume_eV comes from the pressures and the bulk modulus, and isn't included in any value.", "lab_check": "This missed its check. In 16 scored cases in glasses of metals alone, the main method's mean barrier was on average 48% from the measured activation energy of diffusion (Hahn et al., 1987; Dörner and Mehrer, 1991; Sharma et al., 1994; Faupel et al., 2003; Rigoni et al., 2024), and too low in all, where our mark was 20%. So these single hops' barriers and rates shouldn't be taken for those of long-range diffusion. Changes between guests in one glass were off by a mean of 0.18 eV, or 65% of their measured size, and 8 of the 8 over 0.3 eV had the right sign. Ag's mean barrier in CuZr was 32% over a doubtful measurement that we had set aside beforehand. No solution energy was checked.", "known_errors": "Sites differ, so in nitrides and carbides a case's mean solution energy has a standard error of about 0.24 eV (34% of its typical size), and its mean barrier one of 0.23 eV (18%). In other hosts those are 0.16 eV (26%) and 0.18 eV (16%). A missed path leaves a barrier too high, and a missed site leaves a solution energy too high and usually its barrier too low. A settling of the glass that no run exposed counts as binding, and leaves a solution energy too low. The later rounds of the search lowered the first round's top by over 0.1 eV in 161 of 791 voids. In 5% of hops the motion across the top is chiefly the host's, so the barrier of the guest's own step may differ. In 15 cases, a search twice as hard from another seed moved 90 solution energies by a mean of 0.24 eV (31% of their mean size): 22 down and 14 up by over 0.1 eV, and at worst by 2.0. It moved 88 barriers by a mean of 0.29 eV (22% of their mean size): 22 down and 24 up by over 0.1 eV, and at worst by 2.5. It moved those 15 cases' mean barriers by a mean of 0.16 eV (12% of their mean size). Going from the one k-point to the mesh moved 1309 barriers of voids and vacancies by a mean of 0.05 eV (5% of their mean size), and a 3×3×3 mesh then moved 16 voids' barriers by a mean of 0.02 eV (1% of their mean size). VASP's r²SCAN, on the same structures, differed from 23 barriers by a mean of 0.005 eV (0.5% of their mean size). The test of a top's order left 13 voids' barriers unchanged, 12 of them in metallic glasses. Three more, in trial cells of nitrides, gave no comparison, as the repeat found a lower start. No larger cell was tried.", "the_host": {"cells": "3 periodic cells with no surface, chosen from four or five for a low energy and no strong Bragg peak, though so small a cell can be partly ordered or demixed. Learned potentials quenched them from the melt (NEP89, under 1 GPa, at about 40 and 100 K/ps; PET-MAD-S 1.6 at about 70 K/ps). The learned PET-MAD-S 1.6 annealed each briefly and kept whichever of 630 or more local disturbances, swaps of unlike atoms among them, lowered it, and r²SCAN relaxed it to about zero stress. Such a glass can still settle further, and a deposited film can be more porous, less pure or crystalline.", "atoms_in_a_cell": {"Ir": 45, "Ta": 55}, "in_r²SCAN_without_spin": {"density_g_cm3": 18.39, "one_cell's_rough_bulk_modulus_GPa": 260, "states_at_the_Fermi_level_per_eV_and_atom": 0.63, "mean_Bader_charges_e": {"Ir": -1.43, "Ta": 1.17}}}, "over_the_voids": {"solution_energy_eV": {"count": 6, "mean": {"r²SCAN": 0.59, "PBEsol": 0.31, "RPBE": 0.52}, "r²SCAN's_range": [-0.03, 1.12], "r²SCAN's_standard_error": 0.21, "methods'_agreement_beyond_0.05_eV": {"on_each_member's_sign": {"agree": 4, "disagree": 0, "too_close_to_tell": 2}, "on_each_pair's_order": {"agree": 13, "disagree": 0, "too_close_to_tell": 2}}}, "barrier_eV": {"count": 6, "mean": {"PBEsol": 1.84, "RPBE": 1.68}, "r²SCAN's_range": [1.12], "r²SCAN's_standard_error": 0.26, "methods'_agreement_beyond_0.05_eV": {"on_each_member's_sign": {"agree": 6, "disagree": 0}, "on_each_pair's_order": {"agree": 15, "disagree": 0}}}, "top_over_the_element_eV": {"count": 6, "mean": {"PBEsol": 2.15, "RPBE": 2.21}, "r²SCAN's_range": [1.87, 2.88], "r²SCAN's_standard_error": 0.16, "methods'_agreement_beyond_0.05_eV": {"on_each_member's_sign": {"agree": 6, "disagree": 0}, "on_each_pair's_order": {"agree": 13, "disagree": 0, "too_close_to_tell": 2}}}}, "voids": [{"cell": 1, "took_the_site_of_a_host_atom": "Ir", "solution_energy_eV": {"r²SCAN": 1.08, "PBEsol": 0.89, "RPBE": 1.06}, "barrier_eV": {"r²SCAN": 1.12, "PBEsol": 1.1, "RPBE": 1.04}, "top_over_the_element_eV": {"r²SCAN": 2.2, "PBEsol": 2.0, "RPBE": 2.1}, "end_over_start_eV": {"r²SCAN": 0.23, "PBEsol": 0.06, "RPBE": 0.21}, "log10_of_the_hop's_rate_per_s": {"100 °C": {"r²SCAN": -2.2, "PBEsol": -2.0, "RPBE": -1.2, "spread": 1.0}, "400 °C": {"r²SCAN": 4.8, "PBEsol": 4.9, "RPBE": 5.3, "spread": 0.5}}, "in_r²SCAN": {"start's_distance_from_the_void_Å": 1.4, "at_the_start": {"neighbours": {"Ir": {"count": 1, "shortest_Å": 2.67, "mean_Å": 2.67}, "Ta": {"count": 10, "shortest_Å": 2.56, "mean_Å": 2.95}}, "charge_e": -1.31, "volume_Å³": 20.8, "moment_μB": 0.0}, "host_atoms_displaced_over_1_Å_at_the_start": {"Ir": 1}, "rise_in_the_cell's_pressure_on_insertion_GPa": 2.44, "estimated_change_at_a_relaxed_volume_eV": {"solution_energy": -0.12, "barrier": -0.04}, "at_the_top": {"neighbours": {"Ir": {"count": 3, "shortest_Å": 2.5, "mean_Å": 2.63}, "Ta": {"count": 6, "shortest_Å": 2.6, "mean_Å": 2.75}}, "charge_e": -1.2, "volume_Å³": 18.7, "moment_μB": 0.0, "atoms_near": "Ir -2.02 1.33 -0.61; Ir 1.85 -1.57 -0.89; Ta 1.91 1.22 1.27; Ta -1.23 0.80 2.16; Ta -0.40 -2.57 0.34; Ta 0.74 0.63 -2.47; Ir 1.11 -1.26 2.23; Ta -1.73 -1.23 -1.97; Ta 0.32 3.11 -0.28; Ta -3.16 -1.53 0.45"}, "moving_most_across_the_top": "the guest", "at_the_end": {"neighbours": {"Ir": {"count": 4, "shortest_Å": 2.63, "mean_Å": 2.78}, "Ta": {"count": 6, "shortest_Å": 2.68, "mean_Å": 2.86}}, "charge_e": -0.93, "volume_Å³": 19.5, "moment_μB": 0.0}, "jump_Å": 2.22, "neighbours_left_behind": 5, "other_atoms_that_moved_over_1_Å": ["Ir 2.0", "Ta 2.0"], "band": [[0.0, 0.0], [0.5, 0.43], [1.1, 1.02], [1.4, 1.17], [1.8, 0.83], [2.0, 0.56], [2.2, 0.23]], "other_bands'_tops_eV": ["1.18", "1.18", "2.61 (unfinished)"], "moved_with_spin": false, "rise_in_the_cell's_pressure_from_start_to_top_GPa": 0.38}}, {"cell": 1, "solution_energy_eV": {"r²SCAN": 0.81, "PBEsol": 0.64, "RPBE": 0.81}, "end_over_start_eV": {"PBEsol": 0.45, "RPBE": 0.37}, "log10_of_the_hop's_rate_per_s": {"100 °C": {"r²SCAN": -9.7, "PBEsol": -11.0, "RPBE": -8.5, "spread": 2.5}, "400 °C": {"r²SCAN": 0.6, "PBEsol": -0.1, "RPBE": 1.3, "spread": 1.4}}, "in_r²SCAN": {"start's_distance_from_the_void_Å": 1.2, "at_the_start": {"neighbours": {"Ir": {"count": 4, "shortest_Å": 2.76, "mean_Å": 2.98}, "Ta": {"count": 7, "shortest_Å": 2.55, "mean_Å": 2.75}}, "charge_e": -1.21, "volume_Å³": 19.0, "moment_μB": 0.0, "atoms_near": "Ta 1.29 0.96 -1.98; Ta 0.17 0.59 2.50; Ta -0.16 -2.46 0.77; Ta -2.50 -0.25 0.83; Ir 0.05 -1.72 -2.16; Ir 0.92 2.64 0.49; Ta 2.67 0.85 0.64; Ta -1.80 0.33 -2.34; Ta 2.43 -1.65 -0.91; Ir -1.02 2.65 -1.33; Ir -1.59 2.29 1.52; Ir -2.35 -2.02 -1.08"}, "host_atoms_displaced_over_1_Å_at_the_start": {}, "rise_in_the_cell's_pressure_on_insertion_GPa": 2.33, "estimated_change_at_a_relaxed_volume_eV": {"solution_energy": -0.11, "barrier": -0.11}, "at_the_top": {"neighbours": {"Ir": {"count": 3, "shortest_Å": 2.65, "mean_Å": 2.81}, "Ta": {"count": 7, "shortest_Å": 2.56, "mean_Å": 2.83}}, "charge_e": -1.22, "volume_Å³": 19.9, "moment_μB": 0.0}, "moving_most_across_the_top": "Ta, 2.6 Å from the guest", "at_the_end": {"neighbours": {"Ir": {"count": 3, "shortest_Å": 2.72, "mean_Å": 2.77}, "Ta": {"count": 7, "shortest_Å": 2.6, "mean_Å": 2.83}}, "charge_e": -1.19, "volume_Å³": 20.1, "moment_μB": 0.0}, "jump_Å": 2.41, "neighbours_left_behind": 5, "other_atoms_that_moved_over_1_Å": ["Ta 1.7", "Ir 1.4", "Ta 1.0"], "band": [[0.0, 0.0], [0.4, 0.32], [0.9, 0.89], [1.6, 1.06], [2.0, 1.05], [2.3, 1.42], [2.4, 1.6], [2.4, 1.1], [2.4, 0.59], [2.4, 0.33], [2.4, 0.22]], "other_bands'_tops_eV": ["1.67", "1.93", "1.74 (unfinished)", "1.95 (unfinished)", "3.33 (unfinished)"], "moved_with_spin": false, "rise_in_the_cell's_pressure_from_start_to_top_GPa": 0.95}}, {"cell": 2, "solution_energy_eV": {"r²SCAN": -0.03, "PBEsol": -0.2, "RPBE": -0.02}, "barrier_eV": {"r²SCAN": 2.21, "PBEsol": 2.17, "RPBE": 1.97}, "top_over_the_element_eV": {"r²SCAN": 2.18, "PBEsol": 1.97}, "end_over_start_eV": {"r²SCAN": 1.73, "PBEsol": 1.8, "RPBE": 1.57}, "log10_of_the_hop's_rate_per_s": {"100 °C": {"r²SCAN": -17.0, "PBEsol": -16.4, "RPBE": -13.7, "spread": 3.3}, "400 °C": {"r²SCAN": -3.4, "PBEsol": -3.1, "RPBE": -1.6, "spread": 1.8}}, "in_r²SCAN": {"start's_distance_from_the_void_Å": 0.3, "at_the_start": {"neighbours": {"Ir": {"count": 5, "shortest_Å": 2.59, "mean_Å": 2.73}, "Ta": {"count": 6, "shortest_Å": 2.65, "mean_Å": 2.87}}, "charge_e": -0.87, "volume_Å³": 18.5, "moment_μB": 0.0, "atoms_near": "Ir 1.43 2.15 0.04; Ta -0.56 -0.38 -2.56; Ir 2.55 -0.38 0.69; Ta -2.24 0.43 1.46; Ir -1.71 -2.12 -0.13; Ir -0.53 -1.41 2.35; Ta 1.00 -2.57 0.63; Ir -2.67 0.42 -1.07; Ta -0.95 2.64 -0.97; Ta 0.85 0.97 2.73; Ta 2.31 0.45 -1.92"}, "host_atoms_displaced_over_1_Å_at_the_start": {"Ir": 1}, "rise_in_the_cell's_pressure_on_insertion_GPa": 2.39, "estimated_change_at_a_relaxed_volume_eV": {"solution_energy": -0.1, "barrier": -0.11}, "at_the_top": {"neighbours": {"Ir": {"count": 5, "shortest_Å": 2.61, "mean_Å": 2.79}, "Ta": {"count": 4, "shortest_Å": 2.56, "mean_Å": 2.81}}, "charge_e": -0.71, "volume_Å³": 18.8, "moment_μB": 0.0}, "moving_most_across_the_top": "the guest", "at_the_end": {"neighbours": {"Ir": {"count": 5, "shortest_Å": 2.58, "mean_Å": 2.75}, "Ta": {"count": 5, "shortest_Å": 2.64, "mean_Å": 2.82}}, "charge_e": -0.91, "volume_Å³": 19.4, "moment_μB": 0.0}, "jump_Å": 2.12, "neighbours_left_behind": 5, "other_atoms_that_moved_over_1_Å": ["Ir 2.0", "Ta 1.2"], "band": [[0.0, 0.0], [0.1, 0.27], [0.2, 1.7], [0.6, 1.81], [1.3], [1.8, 1.71], [2.1, 1.54]], "other_bands'_tops_eV": ["2.45", "2.45", "2.83 (unfinished)", "2.92 (unfinished)"], "proposed_paths_that_gave_no_band": 1, "moved_with_spin": false, "rise_in_the_cell's_pressure_from_start_to_top_GPa": 1.04}}, {"cell": 2, "took_the_site_of_a_host_atom": "Ir", "solution_energy_eV": {"r²SCAN": 1.12, "PBEsol": 0.71, "RPBE": 0.92}, "barrier_eV": {"r²SCAN": 1.77, "PBEsol": 1.84, "RPBE": 1.7}, "top_over_the_element_eV": {"r²SCAN": 2.88, "PBEsol": 2.55, "RPBE": 2.62}, "end_over_start_eV": {"r²SCAN": 1.62, "PBEsol": 1.79, "RPBE": 1.64}, "log10_of_the_hop's_rate_per_s": {"100 °C": {"r²SCAN": -11.0, "PBEsol": -12.0, "RPBE": -10.1, "spread": 1.9}, "400 °C": {"r²SCAN": -0.1, "PBEsol": -0.6, "RPBE": 0.4, "spread": 1.0}}, "in_r²SCAN": {"start's_distance_from_the_void_Å": 1.4, "at_the_start": {"neighbours": {"Ir": {"count": 4, "shortest_Å": 2.78, "mean_Å": 2.93}, "Ta": {"count": 8, "shortest_Å": 2.78, "mean_Å": 2.99}}, "charge_e": -0.85, "volume_Å³": 19.6, "moment_μB": 0.0}, "host_atoms_displaced_over_1_Å_at_the_start": {"Ir": 3, "Ta": 2}, "rise_in_the_cell's_pressure_on_insertion_GPa": 2.25, "estimated_change_at_a_relaxed_volume_eV": {"solution_energy": -0.08, "barrier": -0.1}, "at_the_top": {"neighbours": {"Ir": {"count": 4, "shortest_Å": 2.79, "mean_Å": 3.07}, "Ta": {"count": 8, "shortest_Å": 2.71, "mean_Å": 3.05}}, "charge_e": -0.78, "volume_Å³": 21.2, "moment_μB": 0.0, "atoms_near": "Ta 1.56 -1.91 -1.12; Ta 1.62 2.22 0.05; Ir -2.71 0.03 0.64; Ta -1.40 2.03 1.37; Ta -0.96 -0.93 2.58; Ta -1.56 -2.63 0.08; Ir 2.52 0.50 -1.75; Ir 0.88 -2.74 1.32; Ir 3.10 -0.32 0.79; Ta -2.50 -1.00 -1.89; Ta 0.91 1.44 2.96; Ta 0.56 1.93 -2.81"}, "moving_most_across_the_top": "the guest", "at_the_end": {"neighbours": {"Ir": {"count": 3, "shortest_Å": 2.87, "mean_Å": 2.9}, "Ta": {"count": 7, "shortest_Å": 2.68, "mean_Å": 2.88}}, "charge_e": -0.94, "volume_Å³": 20.9, "moment_μB": 0.0}, "jump_Å": 1.87, "neighbours_left_behind": 6, "other_atoms_that_moved_over_1_Å": ["Ir 1.8", "Ta 1.1"], "band": [[0.0, 0.0], [0.1, 0.13], [0.2, 0.43], [0.3, 1.11], [0.3, 1.45], [0.3, 1.38], [0.6, 1.51], [1.2, 1.85], [1.6, 1.78], [1.9, 1.71]], "other_bands'_tops_eV": ["3.02", "3.02", "3.29 (unfinished)", "3.36 (unfinished)", "3.42 (unfinished)", "4.60 (unfinished)"], "proposed_paths_that_gave_no_band": 1, "moved_with_spin": false, "rise_in_the_cell's_pressure_from_start_to_top_GPa": 0.94}}, {"cell": 3, "solution_energy_eV": {"r²SCAN": 0.63, "PBEsol": 0.34, "RPBE": 0.56}, "barrier_eV": {"r²SCAN": 1.24, "PBEsol": 1.22, "RPBE": 1.12}, "top_over_the_element_eV": {"r²SCAN": 1.87, "PBEsol": 1.56}, "end_over_start_eV": {"r²SCAN": 0.57, "PBEsol": 0.72, "RPBE": 0.59}, "log10_of_the_hop's_rate_per_s": {"100 °C": {"r²SCAN": -3.9, "PBEsol": -3.6, "RPBE": -2.2, "spread": 1.7}, "400 °C": {"r²SCAN": 3.9, "PBEsol": 4.0, "RPBE": 4.8, "spread": 0.9}}, "in_r²SCAN": {"start's_distance_from_the_void_Å": 0.8, "at_the_start": {"neighbours": {"Ir": {"count": 4, "shortest_Å": 2.63, "mean_Å": 2.7}, "Ta": {"count": 6, "shortest_Å": 2.67, "mean_Å": 2.92}}, "charge_e": -0.81, "volume_Å³": 18.9, "moment_μB": 0.0}, "host_atoms_displaced_over_1_Å_at_the_start": {"Ir": 2, "Ta": 1}, "rise_in_the_cell's_pressure_on_insertion_GPa": 2.66, "estimated_change_at_a_relaxed_volume_eV": {"solution_energy": -0.14, "barrier": -0.02}, "at_the_top": {"neighbours": {"Ir": {"count": 3, "shortest_Å": 2.6, "mean_Å": 2.7}, "Ta": {"count": 6, "shortest_Å": 2.61, "mean_Å": 3.03}}, "charge_e": -0.8, "volume_Å³": 20.5, "moment_μB": 0.0, "cell's_moment_μB": 0.3, "atoms_near": "Ir -0.17 1.99 -1.66; Ir 1.70 -1.31 1.49; Ta -2.54 -0.63 -0.08; Ta 2.54 -0.01 -1.28; Ir -2.03 2.00 0.46; Ta 0.89 -2.11 -1.87; Ta 2.31 1.32 1.57; Ta -1.06 -1.42 2.62; Ir -1.29 -2.99 0.12; Ta 0.33 3.43 0.63; Ir 0.70 0.31 3.49"}, "moving_most_across_the_top": "the guest", "at_the_end": {"neighbours": {"Ir": {"count": 3, "shortest_Å": 2.65, "mean_Å": 2.66}, "Ta": {"count": 5, "shortest_Å": 2.7, "mean_Å": 2.83}}, "charge_e": -0.93, "volume_Å³": 20.3, "moment_μB": 0.0}, "jump_Å": 2.47, "neighbours_left_behind": 6, "other_atoms_that_moved_over_1_Å": ["Ir 1.8"], "band": [[0.0, 0.0], [0.1, 0.38], [0.2, 0.19], [0.4, 0.61], [0.2, 0.94], [0.9, 1.31], [2.0, 0.57], [2.1, 0.62], [2.2, 0.52], [2.5, 0.52], [2.5, 0.71]], "band's_warnings": ["neb_end_point"], "other_bands'_tops_eV": ["2.38", "1.76 (to no well)", "2.44 (unfinished)", "3.71 (unfinished)"], "proposed_paths_that_gave_no_band": 1, "moved_with_spin": false, "rise_in_the_cell's_pressure_from_start_to_top_GPa": 0.16}}, {"cell": 3, "solution_energy_eV": {"r²SCAN": -0.03, "PBEsol": -0.51, "RPBE": -0.19}, "barrier_eV": {"PBEsol": 2.92, "RPBE": 2.69}, "top_over_the_element_eV": {"RPBE": 2.5}, "end_over_start_eV": {"r²SCAN": 2.37, "PBEsol": 2.45, "RPBE": 2.22}, "log10_of_the_hop's_rate_per_s": {"100 °C": {"r²SCAN": -25.7, "PBEsol": -26.6, "RPBE": -23.5, "spread": 3.1}, "400 °C": {"r²SCAN": -8.2, "PBEsol": -8.7, "RPBE": -7.0, "spread": 1.7}}, "in_r²SCAN": {"start's_distance_from_the_void_Å": 1.2, "at_the_start": {"neighbours": {"Ir": {"count": 5, "shortest_Å": 2.94, "mean_Å": 3.01}, "Ta": {"count": 8, "shortest_Å": 2.79, "mean_Å": 3.12}}, "charge_e": -0.79, "volume_Å³": 21.0, "moment_μB": 0.0}, "host_atoms_displaced_over_1_Å_at_the_start": {"Ir": 4, "Ta": 2}, "rise_in_the_cell's_pressure_on_insertion_GPa": 1.63, "estimated_change_at_a_relaxed_volume_eV": {"solution_energy": -0.05, "barrier": -0.15}, "at_the_top": {"neighbours": {"Ir": {"count": 3, "shortest_Å": 2.52, "mean_Å": 2.67}, "Ta": {"count": 4, "shortest_Å": 2.59, "mean_Å": 2.7}}, "charge_e": -0.91, "volume_Å³": 20.3, "moment_μB": 0.0}, "moving_most_across_the_top": "the guest", "at_the_end": {"neighbours": {"Ir": {"count": 2, "shortest_Å": 2.61, "mean_Å": 2.77}, "Ta": {"count": 8, "shortest_Å": 2.65, "mean_Å": 3.01}}, "charge_e": -1.03, "volume_Å³": 21.6, "moment_μB": 0.0}, "jump_Å": 3.1, "neighbours_left_behind": 9, "other_atoms_that_moved_over_1_Å": ["Ir 2.4", "Ta 1.7"], "band": [[0.0, 0.0], [0.6, 1.36], [0.7, 1.92], [1.0, 1.78], [1.1, 1.38], [1.2, 2.28], [1.6, 2.95], [2.8, 1.05], [2.9, 0.98], [3.0, 0.99], [3.1, 2.39]], "band's_warnings": ["neb_end_point"], "other_bands'_tops_eV": ["3.44", "3.59 (unfinished)", "3.86 (unfinished)", "4.29 (unfinished)", "4.70 (unfinished)"], "moved_with_spin": false, "rise_in_the_cell's_pressure_from_start_to_top_GPa": 1.58}}], "run_times": ["a search for paths on the learned potential PET-MAD-S 1.6 (101 atoms): 4,984 s on 16 vCPUs (AMD EPYC).", "r²SCAN relaxations and elastic bands in our DFT code, for a guest in a void, 20 runs (101 atoms): 41 to 193 s each on one H100.", "searches for saddles and their ends with a learned potential, and not DFT, 9 runs (101 atoms): 59 to 132 s each on one shared H100.", "searches for lower electronic states, and single points in r²SCAN, PBEsol and RPBE, in our DFT code, 7 runs (100 to 101 atoms): 60 to 208 s each on one H100.", "a search for paths on the learned potential PET-MAD-S 1.6, 3 runs (101 atoms): 2,011 to 2,446 s each on 4 vCPUs (AMD EPYC, Intel Xeon).", "r²SCAN relaxation of an element's crystal in our DFT code (1 atoms): 18 s on 8 vCPUs (AMD EPYC).", "PBEsol relaxation of an element's crystal in our DFT code (1 atoms): 34 s on 8 vCPUs (Intel Xeon).", "RPBE relaxation of an element's crystal in our DFT code (1 atoms): 15 s on 8 vCPUs (AMD EPYC).", "searches for lower electronic states, and single points in r²SCAN, PBEsol and RPBE, in our DFT code, 2 runs (100 atoms): 58 to 59 s each on one H200."]}